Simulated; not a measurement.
{"property": "binding of a point defect to a dislocation", "host": "GaP", "host_structure": "zinc-blende", "dislocation": "30° Shockley partial", "burgers_vector": "1/6⟨112⟩, 2.23 Å long", "line": "⟨110⟩", "glide_plane": "{111}", "core": "P core", "form": "glide set, with its core atoms paired along the line", "defect": "Mg in place of Ga", "series": ["Substitutes for Ga, and its vacancy, at the 30° Shockley partial (P core) in GaP, by defect", "Mg in place of Ga at the dislocations of GaP, by dislocation"], "definition": "The defect's energy in the perfect crystal less that at its best place found at the core, each over the same cell without it, so that a positive value means attraction. The defect is defined by the atoms added and removed, and may take any shape. The main value has the Fermi level at the middle of each method's own gap, and on each side the charge that HSE06 makes stable there, among those found. The cores' own bands keep their filling.", "cell": "A periodic cell of 576 atoms, 15.4 Å long along the line, has two straight dislocations of opposite sign, joined by a ribbon of intrinsic stacking fault. Each lies 19 Å from the nearest other, and the cell was strained to cancel its mean stress, except along the line. The two cores are chemically unlike, and can carry opposite charges, which shifts each one's electrostatic potential. One dislocation takes the defect.", "method": "Plane-wave PAW DFT in our DFT code, at 0 K, with no vibrations or spin–orbit coupling. Every run has a cutoff of 330 eV (the middle of its fade, and below the program's default for many elements) and Gaussian smearing of 0.01 eV. r²SCAN relaxed the structures, at its own lattice. The values in HSE06 and a dielectric-dependent r²SCAN hybrid (10.7% exact exchange, which is 1/ε∞ in r²SCAN) are single points on those. Each supercell's energy follows our DFT code's search for lower electronic states, magnetic ones included. The reference is a perfect supercell of 576 atoms with the same length along the line. Forces are under 0.02 eV/Å, at the k-point (¼, ¼, ¼). Charged cells have Kumagai and Oba's correction, with r²SCAN's static permittivity (a mean of 11.4), and the two cells are aligned by the potential at the atoms farthest from the cores. A charge counts only where our own test finds its carriers bound to the defect, and not spread through the cell or along a core. A carrier that only a hybrid's own relaxation would trap is missed.", "search": "At the core the learned potential PET-MAD made 67 relaxations, from unlike sites and from random leaps. At each charge of the main search another learned potential relaxed 47 starts. DFT relaxed 20 structures: the lowest of those and some sites picked for their strain or bonding, and at other charges its own lowest and some with a bond opened. The perfect crystal was searched likewise, with 3 in DFT.", "known_errors": "This kind of calculation missed its small check against measurements. In Si, r²SCAN binds neutral O 44% and neutral B 90% more strongly than measured, and neutral Au 53% more weakly, though measurements average over sites. A weaker check of sites, mostly against images of nitride alloys, passed with 9 of 10: in eight cases in GaN, AlN and diamond (four from one experiment) r²SCAN puts the solute on the observed side of the core, as its size alone would, and in GaN it picks the dislocation that gathers more Al, but not the one that gathers more Mg. Binding energies in other hosts, and the charge levels, are unchecked. In 15 repeats, a cell with 1.8 times the atoms changed r²SCAN's binding by 0.025 eV (3%) on average, and by up to 0.08 eV (20%) for a charged dopant in GaAs. In 5, a longer line changed it by 0.016 eV (1%) on average. In 29 random cases, two searches from different seeds, one twice as wide and neither with exchanges of atoms, gave main values within 0.05 eV in 25. For a vacancy and an interstitial in SiC they differed by 0.6 and 0.7 eV (19 and 66%). In 6 cases the energy at some charge differed by over 0.1 eV, so the other charges and the levels are less sure. On 67 bindings in 14 semiconductors, r²SCAN in VASP differed by 0.024 eV (2%) on average, and at most by 0.18 eV (43%), for Cu in InP. That leaves out five in which VASP ended in another spin state, and those in which it gave no value. In 58 tests of r²SCAN, PBEsol and RPBE on small cells, these settings gave forces within 0.5% of those at 600 eV with the default cores.", "doubts": ["A charged defect's binding here includes the electrostatic potential of a charged line, which depends on the distance to the other core, and in a real crystal on its screening."], "charge": {"at_the_core": -1, "in_the_perfect_crystal": -1}, "binding_energy_eV": {"r²SCAN": 0.68, "HSE06": 0.69, "dielectric-dependent r²SCAN hybrid": 0.7}, "agreement": "All find attraction. They span 0.02 eV, or 3% of their mean size.", "by_charge": {"+1": {"r²SCAN at the core": "changes the other dislocation's bonds, probably by passing carriers to it", "r²SCAN in the perfect crystal": "leaves holes in a band"}, "0": {"r²SCAN at the core": "changes the other dislocation's bonds, probably by passing carriers to it", "r²SCAN in the perfect crystal": "leaves holes in a band"}, "−1": {"r²SCAN at the core": "4 P at 2.48–2.54 Å, 0.0 μB", "r²SCAN in the perfect crystal": "4 P at 2.46 Å, 0.0 μB", "binding_eV": {"r²SCAN": 0.68, "HSE06": 0.69}}, "−2": {"r²SCAN at the core": "4 P at 2.49–2.55 Å, 1.0 μB, but not stable while the clean core is neutral, so the core itself may hold these carriers", "r²SCAN in the perfect crystal": "not calculated"}, "−3": {"r²SCAN at the core": "5 P at 2.48–2.98 Å, 0.0 μB, but not stable while the clean core is neutral, so the core itself may hold these carriers", "r²SCAN in the perfect crystal": "not calculated"}}, "charge_levels": {"about": "Transitions between the charges that count, in eV above the perfect crystal's valence edge, so with no shallow, hydrogen-like ones. HSE06 has only the charges that r²SCAN makes stable in or near its gap, at the core or in the crystal. The core's are given only within the window in which the clean core stays neutral, as judged by the clean array's bands and by opening a bond to trap two carriers.", "r²SCAN": {"crystal's_gap": 1.85, "in_the_perfect_crystal": "none found", "window": [0.29, 1.0], "at_the_core": "none found", "binding_eV_with_the_Fermi_level_at_the_window's_ends": [0.68, 0.68]}, "HSE06": {"crystal's_gap": 2.23, "in_the_perfect_crystal": "none found", "window": [0.36, 1.34], "at_the_core": "none found", "binding_eV_with_the_Fermi_level_at_the_window's_ends": [0.69, 0.69]}}, "by_place": {"about": "r²SCAN's binding at each unlike place that it relaxed, with the charge −1 there and in the perfect crystal.", "columns": ["x from the core's middle (Å)", "y", "the clean site's volume (% over the crystal's)", "nearest atoms", "binding (eV)"], "rows": [[1.7, 0.2, 9.5, "4 P at 2.48–2.54 Å", 0.68], [-2.1, 0.2, 8.9, "4 P at 2.49–2.54 Å", 0.67], [0.4, 3.2, 5.7, "4 P at 2.46–2.55 Å", 0.58], [2.0, 0.3, -0.3, "4 P at 2.46–2.47 Å", 0.24], [-8.6, 9.7, 0.2, "4 P at 2.46–2.47 Å", 0.0, "between the dislocations"], [0.9, -6.3, -2.9, "4 P at 2.43–2.44 Å", -0.11]]}, "structures_in_r²SCAN": {"about": "Of the main states. Atoms are given in Å from the guest, with z along the line, and at the core y normal to {111}. The crystal's nearest neighbours are 2.36 Å apart. A Löwdin charge depends on its basis, and suits only a comparison of the two places.", "clean_core": {"period_ang": 7.71, "in_7.71_ang_of_line": {"rings_of_3_4_5_or_7_atoms": {"5": 3}, "atoms_without_their_four_usual_neighbours": {"P bonded to 3 Ga and 1 P": 2}}, "shortest_and_longest_bonds_ang": {"Ga–P": [2.31, 2.46], "P–P": [2.26, 2.26]}, "least_and_greatest_bond_angle_deg": [90, 126]}, "at_the_core": {"ang_from_the_core's_middle": 1.8, "side": "level with its middle", "clean_site's_Voronoi_volume_percent_over_the_crystal's": 9.5, "clean_site's_neighbours": {"P": 4}, "electron's_potential_energy_at_the_clean_site_over_the_far_atoms'_eV": -0.38, "nearest_atoms": "4 P at 2.48–2.54 Å", "ang_off_its_site": 0.07, "host_atoms_that_moved_over_0.3_bonds": 0, "Lowdin_charge_e": 1.45, "moment_added_to_the_cell_muB": 0.0, "charge_correction_eV": 0.06, "atoms": ["Mg 0.00 0.00 0.00", "P 1.35 -0.89 1.89", "P -0.22 2.40 -0.60", "P 1.18 -0.79 -2.05", "P -2.03 -0.98 1.18", "Ga -1.37 3.10 1.28", "Ga 0.18 -0.04 3.69", "Ga 2.03 3.15 -0.45", "Ga -1.98 -3.23 0.43", "Ga 1.34 -3.12 -1.88", "Ga 3.47 -0.01 1.77", "Ga 3.37 0.01 -2.11", "P -0.15 2.30 3.29", "Ga 1.39 -3.20 2.02", "Ga 0.23 0.00 -4.04", "P -1.94 -1.00 3.41", "Ga -4.06 0.01 0.74"]}, "in_the_perfect_crystal": {"nearest_atoms": "4 P at 2.46 Å", "ang_off_its_site": 0.0, "host_atoms_that_moved_over_0.3_bonds": 0, "Lowdin_charge_e": 1.44, "moment_added_to_the_cell_muB": 0.0, "charge_correction_eV": 0.06, "atoms": ["Mg 0.00 0.00 0.00", "P 1.17 -0.82 2.00", "P 1.17 -0.82 -2.00", "P -2.32 -0.82 0.00", "P 0.00 2.46 0.00", "Ga 0.03 -0.02 3.86", "Ga 0.03 -0.02 -3.86", "Ga -3.36 -0.02 1.92", "Ga -3.36 -0.02 -1.92", "Ga -1.10 3.17 1.92", "Ga -1.10 3.17 -1.92", "Ga -2.25 -3.15 0.00", "Ga 2.22 3.17 0.00", "Ga 1.13 -3.15 -1.95", "Ga 3.34 -0.02 -1.95", "Ga 1.13 -3.15 1.95", "Ga 3.34 -0.02 1.95"]}}, "run_times": ["r²SCAN relaxation of the host alone in the dipole's cell, with a search for lower electronic states, in our DFT code (576 atoms): 46 s on one H200.", "a search of a defect's sites and shapes, with the learned potential PET-MAD, 2 runs (576 atoms): 211 to 266 s each on 16 vCPUs (AMD EPYC).", "r²SCAN relaxation of the defect in the dipole's cell, with a search for lower electronic states, in our DFT code, 20 runs (576 atoms): 43 to 293 s each on one H100.", "relaxations with a learned potential, and not DFT, 8 runs (576 atoms): 3 to 8 s each on one shared H100.", "r²SCAN relaxation of the host after the guest has left, in the dipole's cell, with a search for lower electronic states, in our DFT code (576 atoms): 75 s on one H100.", "HSE06 single point of the defect in the dipole's cell, with a search for lower electronic states, in our DFT code, 3 runs (576 atoms): 103 to 105 s each on one H100.", "HSE06 single point of the host alone in the dipole's cell, with a search for lower electronic states, in our DFT code (576 atoms): 86 s on one H100.", "r²SCAN relaxation of carriers that the clean core traps, in the dipole's cell, with a search for lower electronic states, in our DFT code, 2 runs (576 atoms): 45 to 58 s each on one H200.", "HSE06 single point of carriers that the clean core traps, in the dipole's cell, with a search for lower electronic states, in our DFT code (576 atoms): 82 s on one H200.", "dielectric-dependent r²SCAN hybrid single point of the defect in the dipole's cell, with a search for lower electronic states, in our DFT code (576 atoms): 120 s on one H100.", "dielectric-dependent r²SCAN hybrid single point of the host alone in the dipole's cell, with a search for lower electronic states, in our DFT code (576 atoms): 116 s on one H200.", "r²SCAN relaxation of the host alone in the perfect supercell, with a search for lower electronic states, in our DFT code (576 atoms): 35 s on one H200.", "r²SCAN relaxation of the defect in the perfect supercell, with a search for lower electronic states, in our DFT code, 3 runs (576 atoms): 42 to 76 s each on one H100.", "HSE06 single point of the defect in the perfect supercell, with a search for lower electronic states, in our DFT code (576 atoms): 107 s on one H100.", "HSE06 single point of the host alone in the perfect supercell, with a search for lower electronic states, in our DFT code (576 atoms): 79 s on one H200.", "dielectric-dependent r²SCAN hybrid single point of the defect in the perfect supercell, with a search for lower electronic states, in our DFT code (576 atoms): 123 s on one H100.", "dielectric-dependent r²SCAN hybrid single point of the host alone in the perfect supercell, with a search for lower electronic states, in our DFT code (576 atoms): 112 s on one H200."]}